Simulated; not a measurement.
{"formula": "Sc2V2Ge2N", "space_group": "I4/mmm", "property": "electric field gradients and quadrupole couplings", "method": {"name": "r²SCAN", "program": "dft", "known_error": "In our tests on 74 crystals, none a known magnet or with a U, 83 quadrupole couplings lay typically 10% from the measured ones, but small ones can be far off, and in four salts with nearly degenerate d orbitals Fe's Mössbauer splittings were mostly 1.6 to 3 times too large."}, "notes": ["The gradients are for atoms at rest. Vzz is the tensor's principal value of largest size. A coupling is the size of eQVzz/h, for the isotope's tabulated quadrupole moment Q (Stone, IAEA, INDC(NDS)-0833, 2021).", "The gradients are those of the magnetic state, whose order, uneven filling of the orbitals or slight distortion can give a site a gradient or an asymmetry that the structure's symmetry forbids. Where it makes a site's atoms differ, the largest is given. An NQR line leaves out the hyperfine field of that order, which would split it.", "The remaining notes are on the crystal's structure and ground state.", "r²SCAN can give a metal moments that are too large, or that the real one lacks, and can choose the wrong order."], "caution": "Some of these results are doubtful; see the notes after them.", "values": {"sites": {"Sc": {"Vzz_1e21_V_per_m2": -3.29, "asymmetry": 0.19, "isotope": "45Sc", "quadrupole_coupling_size_MHz": 17.5, "highest_NQR_line_MHz": 3.73}, "V": {"Vzz_1e21_V_per_m2": -8.82, "asymmetry": 0.14, "Vzz_axis": "at right angles to c (towards a neighbouring N)", "isotope": "51V", "quadrupole_coupling_size_MHz": 11.1, "highest_NQR_line_MHz": 2.37}, "Ge": {"Vzz_1e21_V_per_m2": 0.82, "asymmetry": 0.41, "isotope": "73Ge", "quadrupole_coupling_size_MHz": 3.89, "highest_NQR_line_MHz": 0.64}, "N": {"Vzz_1e21_V_per_m2": 0.89, "asymmetry": 0.22, "isotope": "14N", "quadrupole_coupling_size_MHz": 0.44, "highest_NQR_line_MHz": 0.353}}}, "structure": {"cell": {"a": 3.984, "c": 13.903}, "sites": [["Sc", "4e", 0, 0, 0.1603], ["V", "4c", 0, 0.5, 0], ["Ge", "4e", 0, 0, 0.3648], ["N", "2a", 0, 0, 0]], "relaxed_in": "r²SCAN", "starting_structure": "a calculated one from the Alexandria database"}, "ground_state": {"method": "r²SCAN", "program": "dft", "energy_above_hull_meV_per_atom": 50, "magnetic_order": "antiferromagnetic"}, "notes_on_the_results": {"notes": ["Among the atoms of V, Vzz lies along 2 different directions.", "By Löwdin's projections, V's d orbitals hold 3.83 electrons, and dxy + dx²−y² − (dxz + dyz)/2 − dz² is +0.04, with z along the axis of Vzz. These counts move charge from anions to cations, so they compare only between sites with like neighbours, and to about 0.03 electron. A positive imbalance makes Vzz more positive, but uneven p orbitals, which aren't counted, often outweigh it.", "At Sc, Ge and N, a coarser mesh of k-points may change the gradient by up to a quarter, or by 0.04 × 10²¹ V/m² where it is small.", "The remaining notes are on the crystal's structure and ground state.", "In its magnetic order, a distortion strains the crystal by up to 0.7%, which is averaged out in the structure that is given."]}, "run_times": {"this_property": ["r²SCAN single point with electric field gradients, 2 runs (14 atoms, spin-polarised): 50 s (420 k-points) and 2.2 min (900 k-points) on 16 vCPUs (AMD EPYC).", "r²SCAN single point (14 atoms, 400 k-points, spin-polarised): 74 s on 16 vCPUs (AMD EPYC).", "Together these used 69 vCPU-minutes."]}}